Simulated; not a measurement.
{"formula": "Li2IrO3", "space_group": "P-1", "property": "relaxed structure and ground state", "method": {"name": "B3LYP", "program": "dft", "in_general": "The crystal is relaxed with density functional theory in a plane-wave PAW code, using B3LYP, a hybrid functional that was fitted to molecules, with a fifth of exact exchange, with spin. DFT starts from a learned potential's guess (PET-MAD or PET-OMat) where that lies near the starting structure, and from the starting structure too where the guess goes far. A few collinear magnetic orders are tried wherever a moment survives, and the relaxation keeps the starting symmetry unless such an order lowers it. All this is at 0 K, for perfectly ordered crystals, without zero-point energy, spin–orbit coupling, a Hubbard U or long-range dispersion forces. Here r²SCAN relaxes each crystal first and searches its magnetic orders. B3LYP then relaxes it again on a coarser k-mesh, and its energy is corrected to the usual mesh by the change that r²SCAN shows between the two. In HSE06, where we tested it, that leaves an error of about 2 meV per atom in an insulator, and up to 20 in a metal. Where both functionals give a crystal no moments and a gap of over 0.15 eV, and r²SCAN shows that the coarser mesh displaces its structure, that is corrected in the same way."}, "structure": {"cell": {"a": 4.976, "b": 4.992, "c": 5.102, "alpha": 80.68, "beta": 72.91, "gamma": 64.83}, "sites": [["Li", "1a", 0, 0, 0], ["Li", "1f", 0.5, 0, 0.5], ["Li", "2i", 0.1432, 0.6895, 0.504], ["Ir", "2i", 0.347, 0.3466, 0.9978], ["O", "2i", 0.0651, 0.3527, 0.7816], ["O", "2i", 0.2755, 0.9999, 0.2188], ["O", "2i", 0.4026, 0.6838, 0.7425]], "relaxed_in": "B3LYP", "starting_structure": "a calculated one from the Open Quantum Materials Database", "before_relaxation": {"space_group": "C2/m", "cell": {"a": 5.083, "b": 8.891, "c": 5.096, "beta": 109.39}, "sites": [["Li", "2a", 0, 0, 0], ["Li", "2d", 0, 0.5, 0.5], ["Li", "4g", 0, 0.3411, 0], ["Ir", "4h", 0, 0.1682, 0.5], ["O", "4i", 0.2366, 0, 0.7368], ["O", "8j", 0.2483, 0.1704, 0.2579]]}}, "values": {"volume_Å3_per_atom": 9.13, "density_g_per_cm3": 7.7, "formation_energy_eV_per_atom": -1.603, "band_gap_eV": 1.97, "least_direct_gap_eV": 1.99, "magnetic_order": "none"}, "notes_on_the_results": {"notes": ["Relaxed Li₂IrO₃: space group P-1, 12 atoms in the primitive cell, 9.13 Å³ per atom, 7.70 g/cm³", "The crystal began in space group C2/m with 12 atoms in the primitive cell, and lost some of that symmetry.", "Neighbours: Li1 has 6 O (2 at 2.01, 2 at 2.02 and 2 at 2.16 Å) [LiO₆ octahedron, angles 87 to 93°]. Li2 has 6 O (2 at 1.98, 2 at 2.06 and 2 at 2.37 Å) [LiO₆ octahedron, uneven bonds, angles 85 to 95°]. Li3 has 6 O at 2.01 to 2.38 Å [LiO₆ octahedron, uneven bonds, angles 84 to 100°]. Ir has 6 O at 2.01 to 2.09 Å and 1 Ir at 2.58 Å [IrO₆ octahedron, angles 80 to 100°]. O1 has 2 Ir at 2.01 and 2.07 Å and 4 Li (3 at 2.02 to 2.11 and 1 at 2.37 Å). O2 has 4 Li at 2.01 to 2.23 Å and 2 Ir at 2.01 and 2.09 Å. O3 has 4 Li at 1.98 to 2.38 Å and 2 Ir at 2.02 Å. The shortest Li–Li distance is 2.80 Å and Li–Ir 2.92 Å.", "Formation energy: −1.603 eV per atom, from bcc Li (space group Im-3m), fcc Ir (space group Fm-3m) and O₂ molecules.", "Magnetism: no moments. r²SCAN gives moments, which didn't survive in B3LYP. Weak ones can be lost as a run starts, so that isn't certain.", "r²SCAN had relaxed the crystal to 8.99 Å³ per atom.", "Band gap (B3LYP): 1.97 eV, indirect, from a point near k = (−0.17, 0.25, 0.35) to the zone-boundary point k = (0, 0.5, 0.5). The least direct gap is 1.99 eV, at the zone-boundary point k = (0, 0.5, 0.5). On this structure r²SCAN's gap is 0.55 eV, and its least direct gap is 0.56 eV. Here k is in the reciprocal axes of the conventional cell."]}, "run_times": {"this_calculation": ["r²SCAN single point, 6 runs: from 8 s (12 atoms, 192 k-points, light settings) to 12 s (12 atoms, 80 k-points, spin-polarised) on 4 vCPUs, summing to 59 s.", "r²SCAN single point, 21 runs: from 6 s (24 atoms, 40 k-points, spin-polarised) to 29 s (24 atoms, 500 k-points, spin-polarised) on 16 vCPUs, summing to 4.1 min.", "r²SCAN relaxation, 6 runs: from 9 s (12 atoms, 360 k-points, 6 steps) to 98 s (24 atoms, 192 k-points, spin-polarised, 13 steps) on 16 vCPUs, summing to 4.7 min.", "r²SCAN single point (12 atoms, 192 k-points, spin-polarised, light settings): 84 s on 4 vCPUs (AMD EPYC).", "B3LYP single point, 4 runs: from 13 s (12 atoms, 150 k-points) to 65 s (24 atoms, 40 k-points, spin-polarised) on 16 vCPUs, summing to 2.4 min.", "PBEsol+U single point, 9 runs (spin-polarised): from 9 s (12 atoms, 3×3×3 k-mesh) to 23 s (24 atoms, 18 k-points) on 4 vCPUs (Intel Xeon), summing to 2.3 min.", "PBEsol+U search for the lowest filling of the orbitals, 2 runs (spin-polarised, light settings): 1.8 min (12 atoms, 3×3×3 k-mesh) and 4.0 min (24 atoms, 18 k-points) on 4 vCPUs (Intel Xeon).", "B3LYP single point, 2 runs (spin-polarised): 96 s (12 atoms, 80 k-points) and 12 min (24 atoms, 40 k-points) on 16 vCPUs.", "B3LYP relaxation, 3 runs (spin-polarised): from 2.1 min (12 atoms, 80 k-points, 7 steps) to 9.0 min (24 atoms, 40 k-points, 17 steps) on 16 vCPUs, summing to 17 min.", "B3LYP relaxation (24 atoms, 40 k-points, spin-polarised, 8 steps): 88 min on 16 vCPUs (Intel Xeon).", "r²SCAN single point with band energies, 3 runs (12 atoms, 252 k-points): from 4 s (bands at 39 k-points) to 16 s (bands at 576 k-points) on 16 vCPUs, summing to 27 s.", "B3LYP single point with band energies (12 atoms, 150 k-points, bands at 4 k-points): 22 s on 16 vCPUs (AMD EPYC).", "Together these used 36 vCPU-hours."]}}